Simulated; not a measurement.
{"series": "Films of MoIr (space group Pmma) with diffuse faces", "what_changes": "the face and the current's direction", "about": "These values are gathered from the members' own records, and the series may have further members that aren't given here. A pair of members is compared in the methods that have both. The methods disagree on it if two put it in opposite orders, each by more than any stated margin, and it's otherwise too close to tell if one is within that margin. Signs are counted likewise. A percentage is null where the mean size is within the margin. Agreement between methods doesn't show that they're right.", "quantities": [{"quantity": "the resistivity at 10 nm and 295 K, in µΩ cm", "methods_and_checks": ["Plane-wave PAW DFT, on perfect crystals, each at its functional's own 0 K lattice. Each film or square line is a flawless single crystal at 295 K, with the bulk's bands, and with walls that are assumed to scatter every electron diffusely. Grain boundaries, liners, surface states and confinement are left out, so the narrowest widths only show that model's limit. It's solved in the relaxation-time approximation, in which each state takes the transport time of the nearest patch of the Fermi surface in the bulk's full Boltzmann solution for scattering by phonons. A mean is over 192 evenly spread orientations, as for long grains in series. This model passed its lab check on elemental metals' films. With diffuse faces the main method differed from 16 measured rises in resistivity of thin single-crystal films, of 6 elemental metals and nearly all from one laboratory, by 39% on average (12 too low), where our limit for passing is 50%, and gave about half of the one magnet's. It differed from 12 less certain values by a factor of 1.5 on average. An earlier study of this model missed a stricter limit on more films. Lines are unchecked. No compound has a firm check. The indices count a conventional cell whose a, b and c are 4.43, 2.76 and 4.82 Å. In r²SCAN and r²SCAN with spin–orbit coupling the program warned that its phonons hadn't converged with their meshes."], "members": [{"member": "(001), with the current along [010]", "r²SCAN": 14.2, "PBEsol": 12.4, "RPBE": 14.4, "r²SCAN with spin–orbit coupling": 15.6}, {"member": "(001), with the current at right angles to [010]", "r²SCAN": 14.3, "PBEsol": 12.4, "RPBE": 14.5, "r²SCAN with spin–orbit coupling": 17.9}, {"member": "(100), with the current along [010]", "r²SCAN": 14.0, "PBEsol": 12.4, "RPBE": 14.3, "r²SCAN with spin–orbit coupling": 15.2}, {"member": "(100), with the current at right angles to [010]", "r²SCAN": 15.4, "PBEsol": 14.2, "RPBE": 16.1, "r²SCAN with spin–orbit coupling": 17.3}, {"member": "(010), with the current along [100]", "r²SCAN": 14.1, "PBEsol": 12.2, "RPBE": 14.3, "r²SCAN with spin–orbit coupling": 17.8}, {"member": "(010), with the current at right angles to [100]", "r²SCAN": 15.3, "PBEsol": 14.2, "RPBE": 16.0, "r²SCAN with spin–orbit coupling": 17.7}, {"member": "(110), with the current along [001]", "r²SCAN": 15.4, "PBEsol": 14.3, "RPBE": 16.1, "r²SCAN with spin–orbit coupling": 17.6}, {"member": "(110), with the current at right angles to [001]", "r²SCAN": 14.8, "PBEsol": 13.1, "RPBE": 15.1, "r²SCAN with spin–orbit coupling": 17.9}, {"member": "(101), with the current along [010]", "r²SCAN": 14.4, "PBEsol": 12.7, "RPBE": 14.7, "r²SCAN with spin–orbit coupling": 15.6}, {"member": "(101), with the current at right angles to [010]", "r²SCAN": 15.4, "PBEsol": 14.0, "RPBE": 15.9, "r²SCAN with spin–orbit coupling": 18.3}, {"member": "(011), with the current along [100]", "r²SCAN": 14.3, "PBEsol": 12.4, "RPBE": 14.5, "r²SCAN with spin–orbit coupling": 18.0}, {"member": "(011), with the current at right angles to [100]", "r²SCAN": 15.1, "PBEsol": 13.8, "RPBE": 15.6, "r²SCAN with spin–orbit coupling": 17.0}, {"member": "(111), with the current along [1-10]", "r²SCAN": 14.8, "PBEsol": 13.1, "RPBE": 15.1, "r²SCAN with spin–orbit coupling": 17.9}, {"member": "(111), with the current at right angles to [1-10]", "r²SCAN": 15.0, "PBEsol": 13.8, "RPBE": 15.6, "r²SCAN with spin–orbit coupling": 17.1}], "agreement": {"margin": 0.1, "all methods": {"on_each_member's_sign": {"agree": 14, "disagree": 0}, "on_each_pair's_order": {"agree": 39, "disagree": 32, "too_close_to_tell": 20}}, "PBEsol against r²SCAN": {"on_each_member's_sign": {"agree": 14, "disagree": 0}, "on_each_pair's_order": {"agree": 73, "disagree": 0, "too_close_to_tell": 18}, "mean_difference": -1.54, "mean_absolute_difference_as_percent_of_the_mean_size": 10.4, "mean_absolute_difference_in_changes_between_members_as_percent_of_their_mean_size": 58.3}, "RPBE against r²SCAN": {"on_each_member's_sign": {"agree": 14, "disagree": 0}, "on_each_pair's_order": {"agree": 75, "disagree": 0, "too_close_to_tell": 16}, "mean_difference": 0.407, "mean_absolute_difference_as_percent_of_the_mean_size": 2.8, "mean_absolute_difference_in_changes_between_members_as_percent_of_their_mean_size": 37.3}, "r²SCAN with spin–orbit coupling against r²SCAN": {"on_each_member's_sign": {"agree": 14, "disagree": 0}, "on_each_pair's_order": {"agree": 42, "disagree": 25, "too_close_to_tell": 24}, "mean_difference": 2.46, "mean_absolute_difference_as_percent_of_the_mean_size": 16.7, "mean_absolute_difference_in_changes_between_members_as_percent_of_their_mean_size": 172.5}}}]}